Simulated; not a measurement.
{"formula": "Y3ScP4", "space_group": "Cmmm", "property": "Bader charges", "method": {"name": "r²SCAN, with Bader's analysis of the density", "program": "our DFT code", "known_error": "In our tests on over 100 crystals, our DFT code's and VASP's mean charges of an element differed by 0.01 e in the median, and by about 0.3 e at most, in perchlorates, where our DFT code's match a calculation with all the electrons."}, "notes": ["A Bader charge is not an oxidation state: in a salt it's usually smaller, and in an alloy it also counts how the atoms share the space.", "Our own script averages the atoms' charges, and gives any maximum of the density on a bond between two like atoms of a non-metal or metalloid to those atoms.", "Electrons between the atoms, as in an electride, count as an atom's unless the density has a maximum there."], "structure": {"cell": {"a": 7.912, "b": 11.195, "c": 3.96}, "sites": [["Y", "2a", 0, 0, 0], ["Y", "4f", 0.25, 0.25, 0.5], ["Sc", "2b", 0.5, 0, 0], ["P", "4h", 0.2598, 0, 0.5], ["P", "4i", 0, 0.2549, 0]], "relaxed_in": "r²SCAN", "starting_structure": "a calculated one from the Alexandria database"}, "values": {"mean_charges_e": {"Y": 1.85, "Sc": 1.75, "P": -1.82}, "mean_basin_volumes_Å3": {"Y": 14.8, "Sc": 11.2, "P": 30.0}}, "ground_state": {"method": "r²SCAN", "program": "our DFT code", "energy_above_hull_meV_per_atom": 24, "magnetic_order": "none"}, "run_times": {"this_property": ["Our DFT code, r²SCAN single point with Bader charges (8 atoms, 540 k-points): 16 s on 4 vCPUs (AMD EPYC)."]}}